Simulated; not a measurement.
{"step": "CH3C(O)CHC(CH2)O* → CH3C(O)CHC(CH)O* + H*", "face": "CoSi₂(111)", "about": "Part of a network of reactions for the thermal atomic layer deposition of CoSi2 on itself. The slab was cut from the crystal at rev-vdW-DF2's lattice (a = 5.349 Å), and is 10.7 Å thick, with its lowest 50% of atoms held and Si outermost. In rev-vdW-DF2 it had the lowest surface energy of 18 endings of 9 low-index faces that aren't polar, each in its smallest cell, at chemical potentials midway between those of the film's equilibria with its two neighbouring solids. In rev-vdW-DF2's tests of this slab with Cl, CO and an adatom, a finer k-mesh than the energies' moved an energy of adsorption by up to 0.02 eV (1.6%), a wider cell (where the site was the same) by 0.01 eV (1.2%), and more held layers by 0.09 eV (7.5%), where the percentages are of those energies' mean size.", "method": "Plane-wave PAW DFT in our DFT code. rev-vdW-DF2 made the structures and vibrations, from starts that learned potentials proposed, and r²SCAN+rVV10, optB88-vdW and RPBE are single points on those structures. optB88-vdW is close kin to rev-vdW-DF2, so their agreement shows little, and RPBE has no dispersion, so it binds large fragments too weakly. A star marks what is adsorbed. Each fragment is alone in its cell on a clean face, where a film that grows is crowded and rough. Energies are electronic, with no zero-point energy unless they say so. The slab is Co36Si72, with its lowest 54 atoms held, in a cell of 1.12 nm² by 30 Å, with a dipole correction. Its k-mesh is 2×2 shifted for structures and 3×3 shifted for energies, which are extrapolated from a Gaussian smearing of 0.2 eV. Each energy had a search for lower electronic states. rev-vdW-DF2's also tested for a magnet, and the other methods have spin only where it found one. Wavenumbers are with the slab held still, so by the reduced mass the stretch of a bond to one of its atoms is too low, by up to about half where that atom is much the lighter. Reactants and products are each at their lowest found, and apart, from runs that aren't among those timed here. Atoms count as bonded within 1.22 times the sum of their covalent radii plus 0.1 Å, and hollows of different stacking aren't told apart.", "search": "The learned potential PET-MAD began 18 scans and 40 guesses with the bonds half made, and refined the lowest, which it also tried at 24 other places. Another learned potential climbed from 32 copies of the lowest tops. DFT tried 3 of the lowest paths, and a lower one may exist. Moves between sites and conformers are taken to be faster than the step. One calculator jumped between all these structures, which is the likely cause of any warning on its trajectory's energy.", "known_errors": ["Against 15 barriers of small molecules on Ru, Rh, Ir and NiAl, derived from measurements (three are those of functionals that match molecular beams, one of them RPBE), the mean absolute error was 0.41 eV (46% of the mean size) in rev-vdW-DF2, 0.50 (55%) in r²SCAN+rVV10, 0.35 (39%) in optB88-vdW and 0.16 (18%) in RPBE. On average rev-vdW-DF2 put the 7 from the gas 0.56 eV (77%) too low, the 5 splittings on the surface 0.29 eV (31%) too low and the 3 recombinations 0.28 eV (22%) too high. In rev-vdW-DF2, 29 differences between them of over 0.2 eV (0.87 on average) were 58% off, and 86% had the right sign. So rev-vdW-DF2 missed our pass mark (0.2 eV and 25%, with differences under 50% off and 85% right in sign). RPBE met it. Trends between faces are barely tested. No measured case had a halogen, a precursor or a large ligand, or was on Mo or a silicide.", "A random 162 steps were searched again on PET-MAD alone, about three times as hard and from another seed. In rev-vdW-DF2 its top was over 0.1 eV lower (about 14% of a typical barrier) in 24, and that much higher in 11. Only 10 of the lower ones were converged saddles that lead to the products, and those were at most 0.5 eV lower.", "As a test of the program alone, VASP made r²SCAN+rVV10 single points on the same structures for 1099 steps of smaller fragments without spin. Its barriers differed from our DFT code's by a mean 0.004 eV (0.6% of their mean size), and by at most 0.03."], "outcome": "The top is a saddle that was converged on DFT's forces, with a negative curvature along its mode. DFT relaxations from its two sides gave the structures before and after it. Those could stop at 0.05 eV/Å, so either may be a shelf and no true minimum.", "top_above_the_reactants_eV": {"rev-vdW-DF2": 0.87, "r²SCAN+rVV10": 0.92, "optB88-vdW": 0.91, "RPBE": 0.89, "range": "0.05 eV, 6% of their mean size (0.05 eV without RPBE)"}, "reaction_energy_eV": {"rev-vdW-DF2": -0.04, "r²SCAN+rVV10": -0.2, "optB88-vdW": 0.07, "RPBE": 0.07, "range": "0.27 eV, of values near zero (0.27 eV without RPBE)", "signs": "differ"}, "rates": {"about": "By transition-state theory, at kT/h over the highest in free energy of the top and the two sides, with no tunnelling, diffusion or count of equivalent paths. Where two fragments meet, a constant is per site, and is to be multiplied by both coverages. The adsorbate's atoms vibrate harmonically on a rigid slab, with imaginary modes and those under 50 cm⁻¹ raised to that, which understates the entropy of what is loosely bound.", "°C": [200, 300, 400], "forward": {"rev-vdW-DF2_zero_point_change_to_the_top_eV": -0.19, "rev-vdW-DF2_prefactor_over_the_top_at_300_°C_per_s": "6.2e+12", "log10_rate_constant_per_s": {"rev-vdW-DF2": [5.6, 6.9, 7.8], "r²SCAN+rVV10": [5.0, 6.4, 7.4], "optB88-vdW": [5.1, 6.5, 7.5], "RPBE": [5.3, 6.6, 7.6], "range": [0.6, 0.5, 0.4], "range_without_RPBE": [0.6, 0.5, 0.4]}}, "backward": {"rev-vdW-DF2_zero_point_change_to_the_top_eV": -0.07, "rev-vdW-DF2_prefactor_over_the_top_at_300_°C_per_s": "1.3e+13", "log10_rate_constant_per_s": {"rev-vdW-DF2": [4.2, 5.8, 7.0], "r²SCAN+rVV10": [1.9, 3.9, 5.3], "optB88-vdW": [4.8, 6.3, 7.4], "RPBE": [5.1, 6.5, 7.6], "range": [3.2, 2.6, 2.3], "range_without_RPBE": [2.9, 2.4, 2.1]}}}, "in_rev-vdW-DF2": {"apart": {"CH3C(O)CHC(CH2)O*": "C to 1 Si; O to 1 Co and 1 Si; O to 1 Si", "CH3C(O)CHC(CH)O*": "C to 1 Co and 1 Si; O to 1 Si (×2)", "H*": "H to 1 Co and 1 Si"}, "along_the_path": {"before": {"eV_against_the_top_on_the_structures_mesh": -0.87, "parting_C1–H3_Å": 1.1, "bonded": "C to 1 Si; O to 1 Co and 1 Si; O to 1 Si"}, "top": {"eV_against_the_top_on_the_structures_mesh": 0.0, "parting_C1–H3_Å": 1.48, "bonded": "C to 1 Si; H to 1 Co; O to 1 Co and 1 Si; O to 1 Si"}, "after": {"eV_against_the_top_on_the_structures_mesh": -0.6, "parting_C1–H3_Å": 2.79, "bonded": "C to 1 Si; H to 1 Co and 1 Si; O to 1 Co and 1 Si; O to 1 Si"}}, "at_the_top": {"bonds_to_the_slab_Å": {"C1–Si(s)": [1.89], "H3–Co(s)": [1.71], "O5–Si(s)": [1.79], "O5–Co(s)": [2.04], "O13–Si(s)": [1.73]}, "own_bonds_Å": {"C1–C4": 1.4, "C4–O5": 1.38, "C4–C6": 1.42, "C6–C8": 1.38, "C8–C9": 1.49, "C8–O13": 1.34}, "bader_charge_e": -2.03, "bader_charges_e": {"C1": -0.68, "C4": 0.48, "O5": -1.29, "C6": -0.01, "C8": 0.6, "C9": 0.04, "O13": -1.33}, "work_function_eV": {"clean": 5.15, "with_it": 4.2}, "d_band_centre_of_the_bonded_atoms_when_clean_eV": -1.26, "largest_move_of_a_slab_atom_Å": 0.76, "wavenumbers_cm-1": "910i 49 117 138 162 166 232 244 299 308 393 488 506 569 588 658 676 743 783 830 883 934 994 1011 1065 1102 1165 1242 1307 1359 1407 1414 1454 1541 2936 2987 3047 3057 3110", "structure_Å": "C1 0.00 0.00 1.71; H2 0.60 -0.43 2.51; H3 1.11 0.61 0.95; C4 -0.83 1.09 2.01; O5 -1.84 1.37 1.11; C6 -0.64 2.00 3.08; H7 0.07 1.72 3.86; C8 -1.25 3.23 3.16; C9 -1.06 4.18 4.30; H10 -2.04 4.48 4.70; H11 -0.46 3.74 5.10; H12 -0.57 5.10 3.94; O13 -2.03 3.72 2.19; Si(s) -0.20 -0.82 0.02; Co(s) 1.74 0.41 -0.63; Co(s) -2.04 0.38 -0.65; Si(s) -2.05 3.07 0.58"}}, "notes_on_the_results": {"doubts": ["The top moves an atom of the slab by 0.76 Å, so it doesn't simply lie on the face as that was cut."]}, "run_times": ["a search for a fragment's poses with the learned potential PET-MAD (121 atoms): 1,371 s on 16 vCPUs (AMD EPYC).", "a search for a step's saddles with the learned potential PET-MAD (121 atoms): 1,957 s on 16 vCPUs (AMD EPYC).", "rev-vdW-DF2 search for a saddle and its ends in our DFT code, with the learned potential PET-MAD choosing the steps, 2 runs (121 atoms): 1,013 to 1,054 s each on 16 vCPUs (AMD EPYC).", "rev-vdW-DF2 relaxation of a slab in our DFT code (108 atoms): 32 s on 16 vCPUs (AMD EPYC).", "rev-vdW-DF2 single point on a slab in our DFT code, with a search for lower electronic states, 3 runs (108 to 121 atoms): 27 to 461 s each on 16 vCPUs (AMD EPYC).", "r²SCAN+rVV10 single point on a slab in our DFT code, with a search for lower electronic states, 2 runs (108 to 121 atoms): 159 to 306 s each on 16 vCPUs (AMD EPYC).", "optB88-vdW single point on a slab in our DFT code, with a search for lower electronic states, 2 runs (108 to 121 atoms): 43 to 87 s each on 16 vCPUs (AMD EPYC).", "RPBE single point on a slab in our DFT code, with a search for lower electronic states, 2 runs (108 to 121 atoms): 38 to 69 s each on 16 vCPUs (AMD EPYC).", "searches for saddles and their ends with a learned potential, and not DFT (121 atoms): 38 s on one shared H100.", "rev-vdW-DF2 force constants of an adsorbate by finite differences in our DFT code, 3 runs (121 atoms): 576 to 776 s each on 16 vCPUs (AMD EPYC)."]}